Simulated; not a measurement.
{"formula": "BaSn2F11", "space_group": "Cmmm", "property": "Mössbauer parameters", "of": {"nucleus": "119Sn"}, "method": {"name": "r²SCAN", "program": "dft", "known_error": "In our tests its isomer shifts missed 27 measured ones by 0.12 mm/s on average, and its splittings were typically a quarter off, and too large for tin(II)."}, "notes": ["The parameters are for atoms at rest. Velocities are for the γ ray of 23.87 keV. The splitting has the sign of eQVzz, for the excited level's tabulated quadrupole moment Q of −132 mb (Stone, IAEA, INDC(NDS)-0833, 2021).", "The hyperfine field rests on the calculated magnetic order, leaves out its orbital and dipolar parts, and isn't given as a value. At Sb in Pd₂MnSb it was 15% too large (Phys. Rev. C 13, OSTI 7362589).", "The isomer shift is against CaSnO₃ or SnO₂, from the density at the nucleus by a straight line that is fitted to the measured shifts of 27 sites. How well it ranks similar crystals hasn't been tested.", "Spin–orbit coupling is left out, which can move the gradients at and beside Sn. In our tests it moved some heavy elements' by next to nothing, and Bi's in Bi₂Se₃ by over half.", "The gradients are those of the magnetic state, whose order, uneven filling of the orbitals or slight distortion can give a site a gradient or an asymmetry that the structure's symmetry forbids.", "The remaining notes are on the crystal's structure and ground state.", "Where the moments lie on non-metals, the gap in r²SCAN can be far narrower than a hybrid functional's.", "r²SCAN can choose the wrong magnetic order, or give one to a crystal that really has none."], "caution": "The crystal's structure or ground state is in some doubt; see the notes after the results.", "values": {"sites": {"Sn": {"isomer_shift_mm_per_s": -0.25, "quadrupole_splitting_mm_per_s": -1.65, "Vzz_1e21_V_per_m2": 19.9, "asymmetry": 0.04, "Vzz_axis": "towards a neighbouring F", "contact_hyperfine_field_T": null}}}, "structure": {"cell": {"a": 7.845, "b": 11.577, "c": 5.826}, "sites": [["Ba", "2a", 0, 0, 0], ["Sn", "4f", 0.25, 0.25, 0.5], ["F", "2c", 0.5, 0, 0.5], ["F", "4j", 0, 0.3054, 0.5], ["F", "16r", 0.1906, 0.1382, 0.2654]], "relaxed_in": "r²SCAN", "starting_structure": "a calculated one from the Alexandria database"}, "ground_state": {"method": "r²SCAN", "program": "dft", "energy_above_hull_meV_per_atom": 51, "magnetic_order": "ferromagnetic", "kind_of_order_is_decided_in_this_method": false}, "notes_on_the_results": {"notes": ["At Sn the calculation gives a contact hyperfine field of −0.7 T, counted as positive along the crystal's net spin moment.", "By Löwdin's projections, Sn's valence shell holds 0.71 s and 1.17 p electrons, of which the p orbital along the axis of Vzz holds 0.38 electrons, and the two across it 0.39 each on average. These counts move charge from anions to cations, so they compare only between sites with like neighbours, and to about 0.03 electron. In our tests an imbalance of under 0.2 electron followed the gradient poorly. In a few test crystals an s electron was worth about +3.6 mm/s of shift, and a p electron −0.4.", "The remaining notes are on the crystal's structure and ground state.", "The crystal's relaxation moved far from the starting structure.", "The crystal's relaxation began in space group Ibam with 28 atoms in the primitive cell, and ended within 0.03 Å of the higher symmetry of space group Cmmm.", "The magnetic order is undecided, since the lowest states are too close to rank with confidence."]}, "run_times": {"this_property": ["r²SCAN single point with electric field gradients (28 atoms, 96 k-points, spin-polarised): 39 s on 16 vCPUs (AMD EPYC).", "r²SCAN single point (28 atoms, 96 k-points, spin-polarised): 47 s on 16 vCPUs (AMD EPYC).", "Together these used 23 vCPU-minutes."]}}